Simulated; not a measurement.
{"material": "amorphous Hf₇₁Al₁₉Zr₁₀ oxynitride with 26% N", "nominal_atomic_percent": {"Al": 7.07, "Hf": 26.43, "N": 16.32, "O": 46.45, "Zr": 3.72}, "how_its_cells_were_made": "The learned potential PET-MAD-S 1.6 cooled 6 melts of about 101 atoms (starting temperature 4300 to 4500 K) at 95 to 99 K/ps, with its pressure corrected to DFT's, to 45% of their starting temperature, and then to 300 K in a few ps. VASP, in r²SCAN+rVV10 without spin, then relaxed each glass's atoms and volume at 0 K. Springs kept the hot anions from pairing. So fast a quench leaves more disorder than a real glass has, and the composition may really crystallise or unmix.", "cell": "Number 6 of 6. One cell's values scatter about the glass's.", "atoms_in_the_cell": {"Al": 7, "Hf": 27, "N": 17, "O": 47, "Zr": 4}, "structure": {"method": "A learned potential's quench, last relaxed in r²SCAN+rVV10 by our DFT code.", "cubic_cell_side_angstrom": 10.791, "positions_angstrom": {"Al": [[7.23, 0.15, 8.99], [1.88, 5.27, 4.9], [3.71, 0.91, 0.69], [5.94, 3.98, 7.62], [10.65, 0.4, 5.59], [1.57, 2.01, 9.8], [4.18, 1.33, 8.24]], "Hf": [[7.22, 1.48, 1.2], [7.21, 7.78, 3.68], [10.07, 0.28, 8.46], [4.05, 9.35, 8.95], [2.44, 0.16, 3.61], [7.54, 4.57, 4.68], [10.59, 7.74, 4.31], [5.29, 3.72, 10.61], [10.4, 3.41, 4.11], [2.06, 8.98, 6.52], [2.92, 5.87, 7.65], [10.39, 5.52, 6.66], [2.01, 2.5, 6.44], [0.47, 7.91, 9.23], [5.77, 7.0, 6.33], [8.7, 3.42, 9.79], [2.37, 3.55, 2.36], [8.15, 0.05, 3.91], [1.58, 8.88, 1.26], [6.84, 6.55, 9.51], [8.76, 5.71, 1.66], [0.81, 5.01, 10.36], [3.43, 7.68, 3.89], [8.56, 8.69, 6.52], [3.68, 6.75, 0.01], [5.36, 2.21, 4.55], [4.99, 5.5, 2.56]], "N": [[9.23, 3.86, 5.92], [9.11, 10.64, 6.62], [5.64, 10.69, 8.11], [8.83, 8.92, 4.44], [7.15, 4.62, 8.92], [0.1, 5.64, 4.59], [9.44, 1.47, 4.56], [8.32, 1.68, 8.58], [0.02, 6.06, 8.71], [10.23, 7.57, 6.44], [8.82, 0.05, 1.93], [6.59, 3.26, 6.04], [5.28, 6.96, 4.29], [3.49, 9.6, 4.73], [1.67, 4.6, 6.72], [3.93, 4.32, 1.27], [4.83, 5.42, 7.22]], "O": [[2.89, 5.23, 9.58], [9.08, 2.11, 0.48], [5.59, 5.78, 0.24], [5.06, 7.67, 9.55], [0.29, 3.22, 9.6], [8.07, 7.18, 0.16], [9.41, 7.25, 2.61], [0.22, 1.57, 7.1], [7.22, 7.55, 7.78], [3.03, 8.77, 10.6], [9.58, 4.94, 0.05], [8.64, 9.72, 9.22], [1.7, 3.52, 4.44], [0.62, 9.59, 8.02], [3.62, 1.84, 3.38], [7.03, 5.96, 2.64], [7.67, 6.37, 5.43], [3.14, 10.44, 7.38], [5.78, 3.96, 3.67], [4.43, 8.35, 7.01], [1.04, 4.72, 1.55], [10.55, 8.94, 0.23], [3.93, 7.28, 1.91], [6.96, 8.96, 2.17], [1.44, 7.0, 0.11], [2.56, 2.19, 8.37], [5.21, 1.85, 0.72], [2.35, 7.79, 8.3], [0.72, 9.59, 5.13], [1.42, 1.15, 5.04], [6.68, 1.4, 3.09], [8.85, 4.17, 3.08], [5.09, 2.83, 8.73], [1.51, 7.93, 3.02], [6.58, 0.69, 5.38], [2.36, 2.11, 0.62], [2.43, 7.03, 5.62], [0.49, 0.65, 10.16], [4.06, 1.77, 6.22], [3.13, 5.38, 3.63], [7.16, 3.49, 0.54], [6.57, 8.89, 5.52], [0.8, 10.39, 2.42], [3.71, 0.41, 9.8], [0.51, 2.36, 2.56], [3.19, 10.39, 1.75], [6.95, 10.69, 10.75]], "Zr": [[5.1, 10.2, 6.14], [10.58, 1.01, 1.32], [8.3, 2.0, 6.45], [8.36, 9.25, 0.65]]}}, "density": {"method": "The volume that VASP's r²SCAN+rVV10 gave after the learned potential's quench.", "known_error": "It was 4% from the measured density (root mean square) in 45 oxide glasses and dense films.", "g_per_cm3": 8.41}, "thermal_conductivity": {"method": "Calculated by the harmonic theory of Allen and Feldman, in r²SCAN+rVV10 without spin, by our plane-wave PAW DFT code. That relaxed the cell's atoms again at its volume, to 0.003 eV/Å, and found its force constants by perturbation theory, at 500 eV and Γ. They were interpolated to 4×4×4 wavevectors, with the long-ranged forces of the Born charges. A mode's diffusivity sums its couplings to the others by the heat flux, and we gave that sum's delta function a Gaussian's standard deviation of 1.2 meV, which is four spacings of the lower half of the modes. The modes have Bose–Einstein statistics, and the structure is frozen at every temperature. Anharmonicity, the long free paths of sound waves, any electrons' heat and a film's interfaces are left out.", "known_error": "It usually reads low, and it failed its check on films. For about 55 bulk oxide glasses at room temperature, it gave a median 0.8 of the measured value, and 0.65 to 1.1 for eight in ten. About a quarter of those were measured as diffusivities, which we multiplied by our own heat capacities. For 19 oxide and nitride films the median was 0.8 too, but that range was 0.5 to 1.6, and it predicted the changes between one laboratory's films no better than assuming none. In–Zn and In–Ga–Zn oxides read 0.45 to 0.75, and no oxide of Hf or Zr could be checked. Other temperatures are nearly unchecked, and the cold values can be much lower still, as Si₃N₄'s was at 100 K.", "cautions": ["Some of these results are doubtful; see the notes after them."], "at_300_k_w_per_m_k": 0.833, "along_x_y_and_z_at_300_k_w_per_m_k": [0.806, 0.827, 0.865], "by_temperature_w_per_m_k": {"100 K": 0.404, "150 K": 0.555, "200 K": 0.674, "250 K": 0.765, "300 K": 0.833, "400 K": 0.92, "500 K": 0.97, "600 K": 1.0}, "notes_on_the_results": {"cautions": ["In this cell, some interpolated modes away from Γ are imaginary, and are left out."]}}, "dielectric_response": {"method": "Perturbation theory in r²SCAN+rVV10 by our DFT code, on a shifted 2×2×2 mesh, with the ions' part from the harmonic modes at Γ. One soft mode can dominate that part in a cell.", "known_error": "These weren't themselves checked against measurements. In 356 oxide cells both constants were a median 2% above those of a method in VASP, whose static constant erred by about 25% against measured oxides. That one was 1.6 to 1.8 times too high for five of nine films with much La or Zr, and only 0.4 to 0.6 of the four highest measured constants, those of Nb₂O₅, SrTa₂O₆, LaLuO₃ and a bismuth borate.", "electronic_dielectric_constant": 4.99, "static_dielectric_constant": 20.3, "mean_born_charges_e": {"Al": 2.94, "Hf": 4.83, "N": -3.1, "O": -2.52, "Zr": 5.02}}, "run_times": ["r²SCAN+rVV10 relaxation, perturbation theory with a field and Allen–Feldman sums in our DFT code (102 atoms): 999 s on 16 vCPUs (AMD EPYC)."]}